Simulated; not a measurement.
{"material": "amorphous SiO₂/largely crystalline HfO₂ with an oxide layer of 50% Ge and 50% Y", "family": "dipole layers between amorphous silica and largely crystalline hafnia", "design": {"dopant": "Y", "codopant": "Ge", "share": 50}, "added_cations_1e14_per_cm2": {"Ge": 3.63, "Y": 3.63}, "method": "Learned potentials made this structure. NEP89 quenched the two films, and PET-MAD relaxed them, and then, with every mass set to 25 u, melted the middle of the stack at 5000 K, held it at 3200 K for 4.5 ps, cooled it to 1400 K in 9 ps and then to 100 K, and relaxed it. r²SCAN at 500 eV (PAW, Γ point, dipole correction) then relaxed it for up to 12 steps, towards 0.12 eV/Å. Atoms tagged 0 stayed where the potentials put them, and those tagged 2 moved as one body. The undoped stacks' and crystalline oxides' values were calculated beforehand in the DFT code, with the same PAW files. A threshold shift is the vacuum step of a blank, which is the same stack with a layer of HfO₂, less this stack's.", "check_against_measurements": "This method missed its check: for six elements, differences between mean shifts were 0.32 V off, where 0.25 was allowed and predicting no change gives 0.44. That supports a large change's direction, and not its size. The other quantities are unchecked. No measured shift was compared for Ge. Measured with Y alone, in other stacks: −0.14 V for 0.1 nm of its oxide, and −0.22 V for 0.7 nm (Zheng et al., IEEE Transactions on Electron Devices, 2022).", "limits": "There is no silicon channel, gate metal or fixed charge, and the layer was put at the interface by hand. The potentials have no explicit long-range electrostatics. PET-MAD's energies favour large dipoles more than r²SCAN's do, so it probably exaggerates differences between layers. The slab's free faces can set its gap. The melt's height is fixed by an assumed volume for each oxide, which the added thickness mostly repeats.", "note": "This is one small glass. Its step scatters from glass to glass by 0.6 to 1.2 V, depending on the layer, so only the mean of many is a prediction. A state's shares are as the DFT code divides it among the atoms, and another division would give other shares.", "zero_of_the_shifts": "The blank only adds HfO₂ to HfO₂, which should shift nothing, yet its vacuum step lies 0.26 ± 0.05 V from that of the stack with no layer, for an unknown cause. So the zero of these shifts is unsure by about that much, and those from the blank were mostly more negative than the measured ones. This layer's mean shift is negative from the blank and positive from the stack with no layer, so the calculation doesn't show which way it moves a threshold.", "threshold_shift_of_all_cells_V": {"mean": -0.162, "standard_error": 0.073, "cells": 127, "mean_from_the_stack_with_no_layer": 0.098}, "r2SCAN": {"vacuum_step_hafnia_less_silica_eV": -1.793, "slab_gap_eV": 4.47, "highest_filled_state_shares": {"O": 0.96, "Si": 0.0, "Hf": 0.04, "Ge": 0.0, "Y": 0.0}, "lowest_empty_state_shares": {"O": 0.4, "Si": 0.0, "Hf": 0.6, "Ge": 0.0, "Y": 0.0}, "threshold_shift_V": -0.21, "largest_force_left_eV_per_angstrom": 0.119, "dopants": {"Ge": {"effective_coordination_number": 3.96, "oxygen_bond_angstrom": 1.747, "share_of_its_oxygens_on_Si": 0.47, "share_of_its_oxygens_on_Hf": 0.33}, "Y": {"effective_coordination_number": 4.86, "oxygen_bond_angstrom": 2.227, "share_of_its_oxygens_on_Si": 0.37, "share_of_its_oxygens_on_Hf": 0.68}}, "Si_O_Si_bridges": 40, "oxygens_on_one_Si": 16, "O_O_bonds": 0}, "structure_from_the_learned_potentials": {"cell_angstrom": [10.5, 10.5, 30.0], "elements": "O O Si O Si Si Si O O O O Si O O O O O O O Si O Si O Si O Si Si O O Si O Si O O O O O Si O O Si O Si Si O O Si O O O O Si Si O O O Si O Si O O O O O O O O Si O Si Si O Hf O O Hf O Hf O O Hf O Hf O O O O O Hf Hf O O Hf O O O O Hf O O Hf O O O O O O O Hf Hf O O O O Hf O Hf O Hf Hf O O Hf Hf Hf O O Hf O O Hf O Hf O O O O Hf O Hf O O O O O O Ge Y O Y O Y Ge O O O Y O Ge O O O O O O Ge", "tags": "0111000110110110100101010110110110111100010001011111101100011000100111012211111112222121122112112121121111221221212222211222112122222111221121211111111111111111111111", "positions_angstrom": [[1.367, 3.552, 9.241], [3.523, 4.688, 10.332], [6.944, 4.79, 9.737], [4.955, 3.233, 11.918], [2.68, 0.043, 7.446], [1.785, 3.06, 7.745], [7.221, 2.867, 6.13], [6.329, 9.398, 11.558], [0.056, 10.366, 11.882], [1.906, 1.447, 7.678], [8.793, 8.652, 10.998], [4.764, 9.47, 11.92], [5.672, 4.278, 8.833], [9.915, 1.137, 16.785], [4.095, 5.715, 12.652], [3.459, 10.0, 8.792], [2.952, 4.448, 16.066], [0.466, 3.497, 6.82], [2.461, 7.602, 8.772], [3.44, 5.961, 16.34], [6.526, 1.433, 5.729], [10.164, 5.176, 15.133], [8.234, 2.994, 7.482], [7.65, 9.776, 10.73], [9.153, 5.465, 6.752], [4.697, 4.791, 11.45], [9.354, 0.994, 12.188], [6.089, 9.77, 6.963], [4.71, 6.001, 17.308], [0.726, 0.353, 16.15], [8.081, 5.749, 9.071], [10.398, 8.946, 11.055], [1.313, 4.965, 11.546], [5.876, 3.805, 6.343], [1.642, 1.477, 15.396], [0.471, 7.537, 11.73], [6.049, 5.515, 10.917], [2.124, 3.914, 10.635], [10.291, 7.312, 8.065], [7.688, 7.738, 7.54], [4.943, 3.433, 7.654], [3.549, 10.195, 15.182], [8.811, 6.591, 7.873], [9.366, 3.856, 6.6], [3.839, 0.305, 6.298], [3.841, 8.574, 10.92], [5.399, 0.698, 6.695], [2.513, 2.525, 11.427], [7.142, 9.529, 19.072], [9.699, 2.592, 12.018], [4.296, 0.526, 11.9], [0.289, 5.982, 12.266], [8.643, 3.842, 11.893], [5.242, 8.067, 8.753], [7.807, 3.658, 10.509], [2.822, 8.825, 19.131], [3.756, 8.474, 9.324], [8.5, 3.417, 5.21], [6.584, 8.789, 8.13], [2.23, 6.84, 17.004], [0.478, 5.897, 13.904], [1.533, 9.385, 7.15], [3.312, 3.668, 7.443], [7.314, 9.8, 9.179], [6.51, 7.116, 18.7], [0.505, 9.265, 9.542], [5.182, 1.82, 7.885], [3.246, 1.235, 15.132], [9.35, 5.322, 11.895], [3.857, 2.062, 12.237], [1.046, 8.33, 8.328], [3.639, 2.084, 13.834], [8.442, 9.65, 23.255], [4.944, 0.585, 24.782], [4.994, 1.767, 20.994], [1.576, 0.0, 19.47], [8.634, 5.741, 15.093], [4.927, 5.597, 19.276], [1.639, 10.339, 17.393], [0.112, 9.626, 15.358], [10.383, 3.201, 20.643], [10.19, 5.517, 22.974], [1.438, 4.398, 23.259], [3.192, 0.262, 22.971], [3.19, 5.509, 22.964], [8.37, 9.392, 21.224], [10.192, 0.267, 22.963], [10.294, 4.601, 19.089], [1.047, 6.135, 18.583], [6.692, 6.985, 24.356], [1.44, 0.584, 24.784], [10.226, 3.561, 15.171], [5.195, 0.288, 19.591], [1.438, 3.026, 24.733], [1.567, 2.922, 17.995], [10.0, 7.352, 18.601], [4.937, 3.027, 24.737], [10.183, 3.256, 17.167], [3.19, 2.983, 22.777], [10.092, 9.912, 19.228], [6.576, 3.126, 20.679], [8.439, 5.837, 24.79], [9.568, 2.13, 19.139], [1.626, 4.117, 21.127], [5.004, 9.504, 17.754], [8.314, 3.803, 17.304], [10.191, 8.24, 22.776], [6.691, 8.238, 22.773], [6.795, 8.087, 20.708], [10.192, 6.987, 24.361], [4.941, 5.836, 24.778], [5.122, 9.522, 21.056], [10.192, 2.991, 22.776], [4.868, 4.27, 21.075], [3.192, 6.982, 24.352], [3.191, 8.235, 22.768], [10.193, 1.734, 24.357], [6.693, 0.266, 22.965], [6.692, 1.732, 24.361], [3.19, 2.743, 20.62], [8.448, 3.849, 21.136], [8.442, 0.584, 24.783], [1.441, 9.649, 23.255], [3.192, 1.732, 24.361], [9.965, 8.223, 20.53], [4.948, 7.007, 20.742], [8.441, 8.279, 24.729], [2.912, 7.661, 20.723], [4.94, 8.277, 24.726], [8.443, 3.026, 24.731], [4.941, 4.394, 23.258], [6.692, 5.513, 22.967], [8.442, 4.401, 23.261], [4.102, 3.561, 18.698], [7.617, 3.883, 13.147], [1.032, 6.882, 20.591], [1.444, 8.277, 24.727], [4.943, 9.648, 23.255], [6.821, 1.622, 19.269], [8.553, 0.585, 18.512], [1.443, 5.836, 24.785], [1.358, 1.669, 20.65], [6.686, 2.987, 22.78], [0.093, 5.395, 16.731], [8.219, 0.734, 11.048], [7.442, 8.379, 16.295], [7.187, 5.018, 14.406], [6.42, 2.856, 17.082], [2.956, 6.001, 19.427], [3.139, 8.872, 16.787], [7.413, 0.814, 16.84], [8.497, 10.076, 15.296], [3.101, 3.185, 17.29], [6.459, 6.545, 13.893], [6.601, 4.412, 19.091], [4.65, 8.639, 13.302], [8.383, 5.731, 18.478], [6.156, 4.14, 15.458], [6.483, 8.58, 17.661], [3.791, 6.959, 15.103], [3.374, 1.036, 19.26], [4.053, 1.968, 16.435], [8.674, 0.69, 13.593], [8.372, 6.863, 20.565], [1.41, 9.341, 21.144], [4.798, 6.947, 13.656]]}, "structure_after_r2SCAN": {"cell_angstrom": [10.5, 10.5, 30.0], "elements": "O O Si O Si Si Si O O O O Si O O O O O O O Si O Si O Si O Si Si O O Si O Si O O O O O Si O O Si O Si Si O O Si O O O O Si Si O O O Si O Si O O O O O O O O Si O Si Si O Hf O O Hf O Hf O O Hf O Hf O O O O O Hf Hf O O Hf O O O O Hf O O Hf O O O O O O O Hf Hf O O O O Hf O Hf O Hf Hf O O Hf Hf Hf O O Hf O O Hf O Hf O O O O Hf O Hf O O O O O O Ge Y O Y O Y Ge O O O Y O Ge O O O O O O Ge", "tags": "0111000110110110100101010110110110111100010001011111101100011000100111012211111112222121122112112121121111221221212222211222112122222111221121211111111111111111111111", "positions_angstrom": [[1.367, 3.552, 9.241], [3.494, 4.769, 10.337], [6.922, 4.828, 9.754], [4.944, 3.332, 11.916], [2.68, 0.043, 7.446], [1.785, 3.06, 7.745], [7.221, 2.867, 6.13], [6.286, 9.513, 11.55], [0.046, 10.455, 11.842], [1.906, 1.447, 7.678], [8.775, 8.731, 11.027], [4.725, 9.563, 11.925], [5.672, 4.278, 8.833], [10.062, 1.37, 16.954], [4.105, 5.824, 12.662], [3.459, 10.0, 8.792], [3.028, 4.668, 16.27], [0.466, 3.497, 6.82], [2.461, 7.602, 8.772], [3.546, 6.18, 16.46], [6.526, 1.433, 5.729], [10.239, 5.342, 15.216], [8.234, 2.994, 7.482], [7.626, 9.843, 10.736], [9.153, 5.465, 6.752], [4.671, 4.886, 11.451], [9.341, 1.068, 12.176], [6.089, 9.77, 6.963], [4.813, 6.29, 17.436], [0.864, 0.586, 16.303], [8.081, 5.749, 9.071], [10.382, 9.011, 11.058], [1.271, 5.065, 11.503], [5.876, 3.805, 6.343], [1.786, 1.692, 15.54], [0.448, 7.624, 11.774], [6.014, 5.605, 10.886], [2.099, 3.986, 10.641], [10.291, 7.312, 8.065], [7.688, 7.738, 7.54], [4.943, 3.433, 7.654], [3.721, 10.413, 15.325], [8.811, 6.591, 7.873], [9.366, 3.856, 6.6], [3.839, 0.305, 6.298], [3.838, 8.629, 10.92], [5.399, 0.698, 6.695], [2.483, 2.642, 11.512], [7.284, 9.778, 19.232], [9.68, 2.671, 12.045], [4.232, 0.615, 11.928], [0.283, 6.068, 12.298], [8.627, 3.927, 11.96], [5.242, 8.067, 8.753], [7.772, 3.734, 10.59], [2.953, 9.06, 19.271], [3.756, 8.474, 9.324], [8.5, 3.417, 5.21], [6.584, 8.789, 8.13], [2.351, 7.09, 17.12], [0.539, 5.983, 13.93], [1.533, 9.385, 7.15], [3.312, 3.668, 7.443], [7.314, 9.8, 9.179], [6.657, 7.358, 18.842], [0.505, 9.265, 9.542], [5.182, 1.82, 7.885], [3.383, 1.448, 15.239], [9.334, 5.406, 11.97], [3.852, 2.168, 12.278], [1.046, 8.33, 8.328], [3.727, 2.23, 13.889], [8.589, 9.892, 23.414], [5.091, 0.827, 24.942], [5.14, 2.02, 21.155], [1.719, 0.251, 19.619], [8.706, 5.89, 15.144], [5.04, 5.85, 19.405], [1.779, 10.554, 17.536], [0.23, 9.893, 15.478], [10.537, 3.454, 20.796], [10.336, 5.759, 23.133], [1.584, 4.64, 23.418], [3.339, 0.503, 23.13], [3.337, 5.751, 23.124], [8.508, 9.647, 21.38], [10.339, 0.509, 23.122], [10.474, 4.839, 19.206], [1.177, 6.405, 18.697], [6.838, 7.227, 24.515], [1.586, 0.826, 24.943], [10.311, 3.728, 15.322], [5.356, 0.544, 19.761], [1.584, 3.268, 24.893], [1.7, 3.07, 18.155], [10.109, 7.592, 18.753], [5.083, 3.269, 24.897], [10.323, 3.499, 17.322], [3.336, 3.225, 22.936], [10.242, 10.157, 19.386], [6.717, 3.387, 20.839], [8.585, 6.079, 24.949], [9.721, 2.364, 19.32], [1.777, 4.365, 21.284], [5.147, 9.738, 17.922], [8.451, 4.027, 17.503], [10.337, 8.482, 22.936], [6.837, 8.48, 22.932], [6.928, 8.331, 20.864], [10.338, 7.229, 24.521], [5.088, 6.078, 24.938], [5.27, 9.77, 21.216], [10.339, 3.233, 22.935], [4.998, 4.519, 21.227], [3.338, 7.224, 24.511], [3.338, 8.477, 22.928], [10.339, 1.976, 24.516], [6.839, 0.508, 23.125], [6.838, 1.974, 24.52], [3.334, 2.985, 20.782], [8.597, 4.111, 21.285], [8.589, 0.826, 24.942], [1.588, 9.891, 23.414], [3.338, 1.974, 24.521], [10.1, 8.474, 20.679], [5.08, 7.255, 20.874], [8.587, 8.521, 24.888], [3.043, 7.911, 20.869], [5.087, 8.519, 24.886], [8.59, 3.268, 24.89], [5.087, 4.636, 23.418], [6.838, 5.755, 23.126], [8.588, 4.643, 23.42], [4.254, 3.788, 18.823], [7.637, 3.974, 13.248], [1.163, 7.137, 20.716], [1.59, 8.519, 24.887], [5.089, 9.89, 23.414], [6.992, 1.866, 19.467], [8.698, 0.839, 18.674], [1.59, 6.078, 24.944], [1.508, 1.915, 20.815], [6.833, 3.229, 22.939], [0.191, 5.624, 16.812], [8.194, 0.806, 11.05], [7.591, 8.675, 16.446], [7.252, 5.166, 14.472], [6.543, 3.107, 17.256], [3.074, 6.235, 19.572], [3.303, 9.104, 16.931], [7.551, 1.1, 17.012], [8.622, 10.366, 15.427], [3.225, 3.376, 17.443], [6.484, 6.654, 13.908], [6.717, 4.664, 19.253], [4.624, 8.736, 13.314], [8.517, 5.953, 18.672], [6.261, 4.35, 15.609], [6.634, 8.828, 17.818], [3.866, 7.077, 15.154], [3.53, 1.272, 19.426], [4.186, 2.212, 16.53], [8.696, 0.763, 13.6], [8.506, 7.115, 20.737], [1.569, 9.593, 21.299], [4.817, 7.05, 13.672]]}, "run_times": ["melt and quench of 2 cells with the learned potential PET-MAD, 64 runs (166 atoms): 2,985 to 5,822 s each on 4 vCPUs (AMD EPYC, Intel Xeon).", "r²SCAN relaxation, 128 runs (166 atoms): 103 to 894 s each on 16 vCPUs (AMD EPYC, Intel Xeon).", "HSE06 single point, 4 runs (166 atoms): 470 to 863 s each on 16 vCPUs (AMD EPYC, Intel Xeon)."]}